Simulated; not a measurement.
{"formula": "Sr3Cr2O8", "space_group": "C2", "property": "the electronic and static permittivities, Born charges and optical vibrations at Γ", "method": {"name": "the dielectric response, starting from the crystal as relaxed in r²SCAN+U (U = 1 eV on Cr)", "program": "our DFT code", "run_in": "PBEsol+U", "as_run": ["Perturbation theory here doesn't take r²SCAN+U with spin, so the crystal was relaxed again in PBEsol+U, with a U of 2.8 eV on Cr. Its cell is then 1.9% smaller, and its gap on the k-mesh is 0.45 eV."], "by_quantity": ["birefringence: PBEsol+U, of the electrons alone, at long wavelengths, on the crystal relaxed again in that, with a U of 2.8 eV on Cr; in size", "electronic permittivity: PBEsol+U, on the crystal relaxed again in that, with a U of 2.8 eV on Cr", "refractive index: PBEsol+U, of the electrons alone, at long wavelengths, on the crystal relaxed again in that, with a U of 2.8 eV on Cr"], "in_general": "Perturbation theory gives the electronic permittivity and Born charges, without dispersion corrections. Where it can't take the ground state's functional, the crystal is relaxed in another. Harmonic vibrations give the ions' part. Against measurements, r²SCAN's electronic permittivity was typically 5% off (HSE06's 2%), at worst 31% high or 66% low, and the top frequency 3%. Across 120 crystals, r²SCAN's static permittivity was typically 4% off below 20, and 21% above. Our DFT code gives the electrons' response and force constants. A repeat uses VASP. Our own scripts take slopes where VASP gives only forces or Berry phases, impose symmetry and sum rules, find the modes, and apply Gonze and Lee's formulas.", "caveats": ["In our tests on other crystals, without a U, PBEsol's electronic permittivity was typically 10% above measurement, and more at narrow gaps."]}, "notes": ["Our DFT code calculated the response to a field and the vibrations at Γ by perturbation theory in PBEsol+U, for the relaxed crystal, in its magnetic order."], "caution": "Some of these results are doubtful; see the notes after them.", "structure": {"cell": {"a": 9.632, "b": 5.56, "c": 7.44, "beta": 115.4}, "sites": [["Sr", "2a", 0, 0, 0], ["Sr", "4c", 0.203, 0.9638, 0.6097], ["Cr", "4c", 0.0943, 0.4646, 0.783], ["O", "4c", 0.0129, 0.718, 0.2978], ["O", "4c", 0.0219, 0.2218, 0.3136], ["O", "4c", 0.175, 0.4201, 0.0302], ["O", "4c", 0.2312, 0.4673, 0.6955]], "relaxed_in": "r²SCAN+U (U = 1 eV on Cr)", "starting_structure": "a measured one from the Crystallography Open Database"}, "values": {"electronic_permittivity": 5.52, "static_permittivity": null, "refractive_index": 2.35, "birefringence": 0.131, "lowest_optical_vibration_at_Γ_in_cm⁻¹": -32, "highest_vibration_at_Γ_without_the_longitudinal_shift_in_cm⁻¹": 856, "highest_vibration_at_Γ_with_the_longitudinal_shift_in_cm⁻¹": 919}, "notes_on_the_results": {"notes": ["Perturbation theory here doesn't take r²SCAN+U with spin, so the crystal was relaxed again in PBEsol+U, with a U of 2.8 eV on Cr. Its cell is then 1.9% smaller, and its gap on the k-mesh is 0.45 eV. In our tests on other crystals, without a U, PBEsol's electronic permittivity was typically 10% above measurement, and more at narrow gaps.", "Electronic permittivity ε∞, with the ions held: 5.78 along b, and from 5.17 to 5.62 in the plane of a and c, with a mean of 5.52. Well below the gap and above the vibrations, the mean gives a refractive index of 2.350, and the birefringence is 0.131.", "Born charges in e, as means over directions, with their range over an element's sites: Sr +2.69 to +2.90, Cr +3.56, O −2.05 to −1.87.", "The static permittivity is too unsure to count as a result. A vibration at Γ is imaginary, at 32i cm⁻¹, so in PBEsol+U the crystal would distort, unless zero-point motion or heat holds it. The ions' response holds only at a minimum. Moving the atoms along the vibration at 32i cm⁻¹ would lower the space group to P1. From the electrons and the real vibrations alone, the static permittivity would be 25.1 along b, and from 12.8 to 38.4 in the plane of a and c, with a mean of 25.4.", "Optical vibrations at Γ, without the longitudinal shift, run from 32i to 856 cm⁻¹, and number 36. The lowest one's kinetic energy is 100% O, and the highest one's 72% O and 28% Cr. With the field that a long polar wave brings, the highest frequency in any direction is 919 cm⁻¹.", "By site, the lowest vibration's kinetic energy is 36% O2, 32% O4 and 31% O1."], "on_the_method": {"caveats": ["The static permittivity is too unsure to count as a result. A vibration at Γ is imaginary, at 32i cm⁻¹, so in PBEsol+U the crystal would distort, unless zero-point motion or heat holds it."]}}, "run_times": {"this_calculation": ["Our DFT code, PBEsol+U single point, 4 runs (13 atoms, spin-polarised): from 6 s (30 k-points, light settings) to 14 s (48 k-points) on 4 vCPUs (AMD EPYC), summing to 38 s.", "Our DFT code, PBEsol+U single point, 2 runs (13 atoms, 240 k-points, spin-polarised): 29 to 46 s each on 16 vCPUs (Intel Xeon).", "Our DFT code, PBEsol+U search for the lowest filling of the orbitals, 2 runs (13 atoms, 16 k-points, spin-polarised, light settings): 4 to 78 s each on 4 vCPUs (AMD EPYC).", "Our DFT code, PBEsol+U relaxation (13 atoms, 108 k-points, spin-polarised, 8 steps): 1.7 min on 16 vCPUs (Intel Xeon).", "Our DFT code, PBEsol+U single point with band energies, 3 runs (13 atoms, 240 k-points, spin-polarised): from 25 s (bands at 52 k-points) to 67 s (bands at 189 k-points) on 16 vCPUs, summing to 2.1 min.", "Our DFT code, PBEsol+U DFPT Γ-point phonons, permittivity and Born charges with their ground state (13 atoms, 240 k-points, 288-point k-mesh for the field's response in a reduced basis, spin-polarised): 50 min on 16 vCPUs (Intel Xeon).", "Together these used 15 vCPU-hours."]}}